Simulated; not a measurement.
{"formula": "Y3RuBr3", "space_group": "P2_1/m", "property": "relaxed structure and formation energy", "method": {"name": "r²SCAN+rVV10", "program": "dft"}, "notes": ["A learned potential took the relaxation's first steps, and DFT finished it. No distortion of lower symmetry was looked for, except any that an order of spins or orbitals brings, so the crystal may be unstable against one.", "The hull is built from a list of measured and predicted phases of these elements, in the same method. Most of those were relaxed by a learned potential and then loosely by DFT, which in a few left the potential's cell as it was.", "In our tests the cohesive energies of 22 transition metals missed by 0.4 eV per atom on average, and a compound carries its elements' errors in proportion.", "A label such as Y1 counts that element's sites, in the structure's order."], "caution": "Some of these results are doubtful; see the notes after them.", "structure": {"cell": {"a": 8.308, "b": 4.052, "c": 11.71, "beta": 93.35}, "sites": [["Y", "2e", 0.1084, 0.25, 0.3334], ["Y", "2e", 0.1428, 0.25, 0.862], ["Y", "2e", 0.7248, 0.25, 0.8902], ["Ru", "2e", 0.056, 0.25, 0.0985], ["Br", "2e", 0.1366, 0.25, 0.6008], ["Br", "2e", 0.5683, 0.25, 0.133], ["Br", "2e", 0.6452, 0.25, 0.6326]], "relaxed_in": "r²SCAN+rVV10", "before_relaxation": {"source": "a calculated one from the Alexandria database", "space_group": "P2_1/m", "cell": {"a": 8.51, "b": 4.106, "c": 11.905, "beta": 91.95}, "sites": [["Y", "2e", 0.1014, 0.25, 0.3267], ["Y", "2e", 0.146, 0.25, 0.8621], ["Y", "2e", 0.7318, 0.25, 0.8958], ["Ru", "2e", 0.0518, 0.25, 0.0955], ["Br", "2e", 0.1321, 0.25, 0.6], ["Br", "2e", 0.5658, 0.25, 0.1299], ["Br", "2e", 0.659, 0.25, 0.6419]]}}, "values": {"formation_energy_eV_per_atom": -1.415, "energy_above_hull_meV_per_atom": 7, "cohesive_energy_eV_per_atom": 4.87, "band_gap_eV": 0.0, "states_at_fermi_level_per_eV_per_atom": 0.28, "unenhanced_sommerfeld_coefficient_mJ_per_K2_per_mol_of_atoms": 0.66, "density_g_per_cm3": 5.13, "volume_Å3_per_atom": 28.11, "magnetic_order": "none", "dimensions_of_bonding": 3, "is_polar": false, "nearest_neighbours_Å": {"Y–Ru": 2.67, "Y–Br": 2.89}, "neighbours": {"Y1": "1 Ru at 2.76 Å, 5 Br (2 at 2.89, 2 at 3.00 and 1 at 3.13 Å) and 4 Y (2 at 3.63 and 2 at 3.65 Å)", "Y2": "3 Ru (2 at 2.67 and 1 at 2.90 Å), 3 Br (1 at 3.06 and 2 at 3.14 Å) and 5 Y (1 at 3.51, 2 at 3.63 and 2 at 3.66 Å)", "Y3": "2 Ru at 2.72 Å (96° apart), 4 Br (1 at 3.05, 2 at 3.17 and 1 at 3.19 Å) and 5 Y (1 at 3.51, 2 at 3.65 and 2 at 3.66 Å) [1 more Ru at 3.57 Å]", "Ru": "6 Y at 2.67 to 2.90 Å and 2 Ru at 3.17 Å", "Br1": "4 Y (2 at 3.00, 1 at 3.06 and 1 at 3.13 Å)", "Br2": "5 Y (2 at 3.14, 2 at 3.17 and 1 at 3.19 Å)", "Br3": "3 Y (2 at 2.89 and 1 at 3.05 Å)"}, "lowest_mixture_of_other_formulas": [{"formula": "Y4RuBr5", "space_group": "P4_2/nnm", "share_of_atoms": 0.857, "formation_energy_eV_per_atom": -1.606, "structure_is_from": "the Materials Project"}, {"formula": "Y3Ru2", "space_group": "I4/mmm", "share_of_atoms": 0.143, "formation_energy_eV_per_atom": -0.315, "structure_is_by_analogy": true}], "energy_above_that_mixture_meV_per_atom": 7}, "notes_on_the_results": {"notes": ["The states at the Fermi level are averaged over about 0.1 eV. Its bands overlap so little that this average may be what gives it most of them, so they and the Sommerfeld coefficient are only rough.", "Through its 5 Br, Y1 shares edges with 4 Y, and corners with 5 Y (Y–Br–Y 73 to 177°). Through its 3 Br, Y2 shares an edge with 1 Y, and corners with 9 Y (Y–Br–Y 70 to 177°). Through its 4 Br, Y3 shares edges with 3 Y, and corners with 8 Y (Y–Br–Y 70 to 176°). That count leaves out Ru.", "The formation energy is relative to hcp Y (ferromagnetic in r²SCAN+rVV10, unlike the real metal; the moments lower that metal by about 40 meV per Y atom), hcp Ru and solid Br₂.", "Learned potentials relaxed some other structures of this formula and put them higher, and DFT didn't calculate them, so one may still be lower.", "No lower state came from starting with parallel or opposed spins. The first, coarse run had moments, which died in the relaxation.", "It has no gap, as the valence and conduction bands overlap, by at least 0.05 eV."], "on_the_method": {"known_error": "On compounds with a large volume per atom in our tests, it missed measured formation enthalpies by 0.06 eV per atom and volumes by 1.7% on average. Its competing phases and elements may have used any of our builds. Put on one zero, their energies agreed within 0.13 meV per atom in nine of ten, but about one magnetic run in fifty ended in another state."}}, "run_times": {"relaxation_and_ground_state": ["The learned potential PET-MAD, first guess at the structure, which DFT may not use (14 atoms): 14 s on 4 vCPUs (AMD EPYC).", "r²SCAN+rVV10 single point (14 atoms, 24 k-points, spin-polarised): 77 s on 4 vCPUs (Intel Xeon).", "r²SCAN+rVV10 single point, 12 runs: from 6 s (14 atoms, 84 k-points, light settings) to 72 s (28 atoms, 48 k-points, spin-polarised, light settings) on 16 vCPUs (Intel Xeon), summing to 5.6 min.", "r²SCAN+rVV10 relaxation, 2 runs (14 atoms, 120 k-points, spin-polarised, 8 steps): 60 to 76 s each on 16 vCPUs (Intel Xeon).", "r²SCAN+rVV10 single point with band energies, 2 runs (14 atoms, 120 k-points): 13 s (bands at 19 k-points) and 21 s (bands at 154 k-points) on 16 vCPUs (Intel Xeon).", "Together these used 2.3 vCPU-hours."]}}